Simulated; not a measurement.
{"material": "amorphous SiO₂/largely crystalline HfO₂ with an oxide layer of 75% Ac and 25% Sr", "family": "dipole layers between amorphous silica and largely crystalline hafnia", "design": {"dopant": "Ac", "codopant": "Sr", "share": 25}, "added_cations_1e14_per_cm2": {"Ac": 5.44, "Sr": 1.81}, "method": "Learned potentials made this structure. NEP89 quenched the two films, and PET-MAD relaxed them, and then, with every mass set to 25 u, melted the middle of the stack at 5000 K, held it at 3200 K for 4.5 ps, cooled it to 1400 K in 9 ps and then to 100 K, and relaxed it. r²SCAN at 500 eV (PAW, Γ point, dipole correction) then relaxed it for up to 12 steps, towards 0.12 eV/Å. Atoms tagged 0 stayed where the potentials put them, and those tagged 2 moved as one body. The undoped stacks' and crystalline oxides' values were calculated beforehand in the DFT code, with the same PAW files. A threshold shift is the vacuum step of a blank, which is the same stack with a layer of HfO₂, less this stack's.", "check_against_measurements": "This method missed its check: for six elements, differences between mean shifts were 0.32 V off, where 0.25 was allowed and predicting no change gives 0.44. That supports a large change's direction, and not its size. The other quantities are unchecked. No measured shift was compared for Ac. Measured with Sr alone, in other stacks: the most negative of five caps of unknown dose (Kirsch et al., Applied Physics Letters, 2008), whose shifts were 0.25 to 0.6 V in size (Sivasubramani et al., VLSI Symposium 2007).", "limits": "There is no silicon channel, gate metal or fixed charge, and the layer was put at the interface by hand. The potentials have no explicit long-range electrostatics. PET-MAD's energies favour large dipoles more than r²SCAN's do, so it probably exaggerates differences between layers. The slab's free faces can set its gap. The melt's height is fixed by an assumed volume for each oxide, which the added thickness mostly repeats.", "note": "This is one small glass. Its step scatters from glass to glass by 0.6 to 1.2 V, depending on the layer, so only the mean of many is a prediction. A state's shares are as the DFT code divides it among the atoms, and another division would give other shares.", "zero_of_the_shifts": "The blank only adds HfO₂ to HfO₂, which should shift nothing, yet its vacuum step lies 0.26 ± 0.05 V from that of the stack with no layer, for an unknown cause. So the zero of these shifts is unsure by about that much, and those from the blank were mostly more negative than the measured ones.", "threshold_shift_of_all_cells_V": {"mean": -0.721, "standard_error": 0.079, "cells": 128, "mean_from_the_stack_with_no_layer": -0.456}, "r2SCAN": {"vacuum_step_hafnia_less_silica_eV": -0.469, "slab_gap_eV": 4.135, "highest_filled_state_shares": {"O": 0.93, "Si": 0.01, "Hf": 0.01, "Ac": 0.03, "Sr": 0.02}, "lowest_empty_state_shares": {"O": 0.65, "Si": 0.09, "Hf": 0.18, "Ac": 0.06, "Sr": 0.02}, "threshold_shift_V": -1.227, "largest_force_left_eV_per_angstrom": 0.093, "dopants": {"Ac": {"effective_coordination_number": 5.69, "oxygen_bond_angstrom": 2.522, "share_of_its_oxygens_on_Si": 0.35, "share_of_its_oxygens_on_Hf": 0.65}, "Sr": {"effective_coordination_number": 4.74, "oxygen_bond_angstrom": 2.547, "share_of_its_oxygens_on_Si": 0.55, "share_of_its_oxygens_on_Hf": 0.45}}, "Si_O_Si_bridges": 43, "oxygens_on_one_Si": 10, "O_O_bonds": 0}, "structure_from_the_learned_potentials": {"cell_angstrom": [10.5, 10.5, 30.0], "elements": "O O O O O Si Si O O O O O O O Si O O Si O O O Si Si Si Si O O Si O O O Si O Si O O O O O O O Si O O O Si O Si O O Si Si O O Si O Si O O Si Si O O O Si O Si O O Si O Si O O O O Hf Hf O Hf Hf O O O O O O O O Hf O O Hf Hf O Hf O Hf Hf O O O Hf O Hf Hf O Hf O Hf O O O O Hf O Hf Hf O Hf O Hf O Hf O O O O O O O O O O O O O O O Hf Hf Hf O O O O O O O Ac Ac Ac O O Ac O Sr Sr O O Ac Ac O", "tags": "0001000011000001111000010111010011111001001001101011111011010011100111102112122122111112222121222111112112221121221212221112111222121122212121121111111111111111111", "positions_angstrom": [[8.595, 2.858, 5.397], [7.49, 2.323, 7.707], [4.572, 2.184, 7.991], [2.246, 5.92, 12.493], [8.938, 7.068, 8.648], [7.246, 3.088, 6.298], [4.482, 1.883, 6.402], [7.182, 4.684, 6.581], [8.027, 3.444, 12.309], [5.074, 0.019, 9.64], [0.291, 10.341, 8.061], [3.583, 8.041, 5.945], [9.866, 8.601, 6.355], [5.073, 6.066, 6.509], [10.054, 2.414, 5.999], [10.343, 4.624, 11.808], [3.891, 7.079, 14.253], [4.168, 2.964, 9.394], [2.974, 2.146, 10.122], [5.875, 2.416, 5.718], [7.478, 7.368, 6.547], [3.532, 6.531, 6.549], [8.811, 2.454, 8.629], [5.473, 7.784, 11.311], [6.568, 6.095, 7.084], [8.892, 3.629, 9.734], [1.891, 1.534, 12.533], [9.862, 3.12, 16.224], [2.935, 6.519, 8.07], [3.726, 4.534, 9.592], [10.207, 0.818, 5.661], [3.209, 9.513, 6.533], [4.249, 4.512, 13.729], [10.012, 8.825, 11.964], [0.405, 9.551, 13.066], [8.688, 2.389, 17.132], [9.003, 1.139, 9.563], [2.65, 5.409, 5.735], [6.499, 6.269, 8.705], [5.573, 2.607, 10.245], [4.184, 0.282, 6.157], [2.167, 3.931, 6.276], [1.28, 5.816, 10.04], [8.343, 9.506, 8.174], [10.048, 2.59, 7.609], [7.693, 6.725, 9.689], [9.524, 4.753, 16.132], [9.527, 10.202, 9.071], [8.144, 5.745, 10.869], [0.786, 3.398, 5.573], [3.824, 5.936, 13.088], [2.88, 1.136, 11.413], [9.984, 9.424, 10.429], [4.264, 8.175, 10.314], [0.859, 5.905, 11.615], [2.064, 4.099, 7.911], [3.74, 9.547, 9.624], [4.471, 1.099, 12.001], [1.741, 9.798, 5.937], [8.808, 4.315, 11.218], [8.673, 8.107, 7.379], [3.147, 9.31, 8.135], [10.492, 7.253, 11.884], [4.98, 6.391, 11.987], [7.094, 9.919, 12.644], [3.262, 2.797, 5.872], [2.335, 5.307, 8.981], [6.896, 7.87, 10.527], [6.961, 0.572, 11.467], [5.575, 1.059, 10.774], [8.459, 9.078, 12.477], [0.245, 10.005, 6.471], [3.838, 2.789, 24.536], [2.439, 2.712, 20.518], [2.403, 4.56, 18.811], [1.396, 2.788, 24.597], [9.081, 1.187, 20.492], [2.546, 4.538, 24.171], [9.046, 8.037, 22.582], [3.995, 0.722, 17.03], [10.457, 6.287, 23.072], [9.087, 9.792, 24.533], [5.787, 6.52, 17.0], [7.998, 7.519, 15.685], [2.512, 0.933, 18.455], [7.745, 0.411, 19.179], [4.971, 1.039, 18.905], [9.086, 2.792, 24.535], [6.645, 2.79, 24.59], [2.545, 1.037, 24.17], [6.326, 1.04, 22.772], [7.547, 6.175, 20.692], [7.792, 4.539, 24.164], [3.762, 4.35, 20.378], [1.396, 9.786, 24.595], [10.459, 2.789, 23.067], [9.048, 1.046, 22.579], [1.033, 2.841, 18.994], [3.624, 1.099, 20.44], [5.066, 4.637, 18.837], [2.025, 7.79, 19.335], [4.932, 2.788, 20.925], [2.545, 8.036, 24.172], [6.589, 4.322, 15.52], [1.02, 9.658, 19.021], [5.207, 6.29, 23.062], [6.321, 4.54, 22.773], [7.792, 8.039, 24.164], [4.788, 8.127, 18.911], [7.734, 5.702, 16.36], [3.798, 1.04, 22.585], [2.425, 9.938, 20.6], [6.645, 6.29, 24.588], [3.838, 9.792, 24.542], [8.945, 7.879, 20.482], [3.797, 8.044, 22.586], [3.56, 8.196, 20.487], [7.795, 1.04, 24.162], [1.074, 1.038, 22.781], [10.461, 9.787, 23.066], [9.977, 9.752, 20.916], [8.858, 4.587, 20.475], [7.822, 2.868, 20.317], [5.208, 2.789, 23.064], [7.709, 5.26, 18.349], [9.806, 2.277, 14.866], [5.891, 10.139, 17.085], [1.072, 4.54, 22.785], [1.398, 6.287, 24.603], [3.841, 6.29, 24.539], [4.612, 6.302, 20.805], [6.646, 9.79, 24.59], [5.029, 9.817, 20.894], [10.144, 4.286, 18.986], [9.043, 4.545, 22.58], [3.794, 4.543, 22.582], [9.087, 6.289, 24.544], [10.309, 2.78, 20.953], [1.074, 8.034, 22.784], [6.104, 9.763, 19.074], [5.207, 9.79, 23.067], [6.116, 6.435, 19.151], [3.647, 9.875, 15.608], [6.323, 8.04, 22.774], [4.59, 2.412, 16.305], [7.334, 8.189, 19.248], [10.166, 6.309, 20.871], [0.841, 3.009, 16.965], [0.927, 9.476, 17.0], [6.143, 2.853, 13.785], [3.909, 4.986, 16.387], [1.807, 8.554, 14.964], [2.109, 6.521, 16.249], [10.446, 0.993, 18.988], [0.623, 6.246, 17.996], [6.937, 0.147, 14.067], [9.088, 10.482, 16.91], [10.135, 1.617, 12.727], [9.948, 8.314, 18.801], [2.662, 10.177, 10.661], [5.789, 8.481, 15.302], [6.658, 2.798, 18.228], [5.809, 8.858, 12.538]]}, "structure_after_r2SCAN": {"cell_angstrom": [10.5, 10.5, 30.0], "elements": "O O O O O Si Si O O O O O O O Si O O Si O O O Si Si Si Si O O Si O O O Si O Si O O O O O O O Si O O O Si O Si O O Si Si O O Si O Si O O Si Si O O O Si O Si O O Si O Si O O O O Hf Hf O Hf Hf O O O O O O O O Hf O O Hf Hf O Hf O Hf Hf O O O Hf O Hf Hf O Hf O Hf O O O O Hf O Hf Hf O Hf O Hf O Hf O O O O O O O O O O O O O O O Hf Hf Hf O O O O O O O Ac Ac Ac O O Ac O Sr Sr O O Ac Ac O", "tags": "0001000011000001111000010111010011111001001001101011111011010011100111102112122122111112222121222111112112221121221212221112111222121122212121121111111111111111111", "positions_angstrom": [[8.595, 2.858, 5.397], [7.49, 2.323, 7.707], [4.572, 2.184, 7.991], [2.212, 5.855, 12.326], [8.938, 7.068, 8.648], [7.246, 3.088, 6.298], [4.482, 1.883, 6.402], [7.182, 4.684, 6.581], [7.975, 3.405, 12.206], [5.031, -0.008, 9.664], [0.291, 10.341, 8.061], [3.583, 8.041, 5.945], [9.866, 8.601, 6.355], [5.073, 6.066, 6.509], [10.054, 2.414, 5.999], [10.286, 4.632, 11.753], [3.76, 6.936, 14.128], [4.152, 2.955, 9.398], [2.936, 2.126, 10.056], [5.875, 2.416, 5.718], [7.478, 7.368, 6.547], [3.532, 6.531, 6.549], [8.811, 2.454, 8.629], [5.406, 7.751, 11.248], [6.568, 6.095, 7.084], [8.86, 3.674, 9.673], [1.755, 1.635, 12.416], [9.444, 3.064, 16.01], [2.935, 6.519, 8.07], [3.712, 4.53, 9.602], [10.207, 0.818, 5.661], [3.209, 9.513, 6.533], [4.156, 4.387, 13.49], [9.912, 8.806, 11.912], [0.205, 9.669, 12.975], [8.305, 2.367, 16.97], [9.009, 1.143, 9.568], [2.65, 5.409, 5.735], [6.499, 6.269, 8.705], [5.528, 2.58, 10.272], [4.184, 0.282, 6.157], [2.167, 3.931, 6.276], [1.198, 5.825, 9.945], [8.343, 9.506, 8.174], [10.048, 2.59, 7.609], [7.676, 6.753, 9.686], [9.125, 4.676, 15.825], [9.527, 10.202, 9.071], [8.116, 5.783, 10.87], [0.786, 3.398, 5.573], [3.771, 5.84, 12.935], [2.786, 1.159, 11.375], [9.952, 9.368, 10.375], [4.168, 8.147, 10.29], [0.804, 5.892, 11.533], [2.064, 4.099, 7.911], [3.684, 9.546, 9.64], [4.365, 1.083, 11.993], [1.741, 9.798, 5.937], [8.75, 4.326, 11.177], [8.673, 8.107, 7.379], [3.147, 9.31, 8.135], [10.508, 7.27, 11.887], [4.949, 6.335, 11.872], [7.028, 9.825, 12.64], [3.262, 2.797, 5.872], [2.335, 5.307, 8.981], [6.82, 7.898, 10.452], [6.881, 0.558, 11.53], [5.508, 1.034, 10.804], [8.339, 8.937, 12.348], [0.245, 10.005, 6.471], [3.331, 2.795, 24.244], [1.98, 2.71, 20.241], [2.018, 4.524, 18.492], [0.89, 2.794, 24.304], [8.648, 1.196, 20.196], [2.039, 4.544, 23.878], [8.539, 8.043, 22.29], [3.572, 0.684, 16.757], [9.95, 6.293, 22.78], [8.58, 9.799, 24.24], [5.47, 6.497, 16.804], [7.705, 7.444, 15.486], [2.06, 0.939, 18.156], [7.273, 0.431, 18.966], [4.486, 1.018, 18.642], [8.579, 2.798, 24.242], [6.138, 2.796, 24.297], [2.038, 1.044, 23.877], [5.819, 1.046, 22.479], [7.085, 6.198, 20.466], [7.285, 4.545, 23.871], [3.32, 4.34, 20.081], [0.889, 9.792, 24.303], [9.952, 2.795, 22.774], [8.542, 1.052, 22.286], [0.613, 2.809, 18.698], [3.134, 1.089, 20.155], [4.675, 4.633, 18.591], [1.595, 7.784, 19.025], [4.466, 2.778, 20.639], [2.038, 8.042, 23.88], [6.228, 4.21, 15.512], [0.562, 9.646, 18.688], [4.7, 6.296, 22.77], [5.815, 4.546, 22.48], [7.286, 8.045, 23.872], [4.352, 8.144, 18.616], [7.382, 5.661, 16.208], [3.291, 1.046, 22.292], [1.956, 9.929, 20.29], [6.139, 6.296, 24.295], [3.332, 9.798, 24.249], [8.507, 7.89, 20.187], [3.29, 8.05, 22.293], [3.106, 8.198, 20.18], [7.288, 1.046, 23.869], [0.567, 1.045, 22.488], [9.954, 9.793, 22.773], [9.497, 9.751, 20.649], [8.419, 4.602, 20.147], [7.394, 2.885, 20.06], [4.701, 2.795, 22.771], [7.392, 5.267, 18.191], [9.298, 2.114, 14.712], [5.523, 10.219, 16.855], [0.565, 4.546, 22.492], [0.891, 6.293, 24.31], [3.334, 6.296, 24.246], [4.148, 6.311, 20.53], [6.139, 9.796, 24.298], [4.556, 9.82, 20.626], [9.768, 4.275, 18.7], [8.536, 4.552, 22.287], [3.287, 4.55, 22.29], [8.58, 6.295, 24.251], [9.863, 2.788, 20.671], [0.567, 8.04, 22.491], [5.668, 9.779, 18.83], [4.7, 9.797, 22.774], [5.699, 6.44, 18.922], [3.324, 9.807, 15.37], [5.816, 8.047, 22.481], [4.205, 2.332, 15.991], [6.889, 8.2, 18.983], [9.716, 6.314, 20.585], [0.447, 2.956, 16.663], [0.532, 9.434, 16.686], [6.026, 2.753, 13.743], [3.556, 4.884, 16.151], [1.549, 8.417, 14.728], [1.722, 6.374, 15.937], [10.019, 0.975, 18.71], [0.215, 6.225, 17.702], [6.946, -0.025, 14.095], [8.703, 10.502, 16.362], [9.979, 1.633, 12.601], [9.506, 8.307, 18.508], [2.585, 10.178, 10.649], [5.492, 8.439, 15.21], [6.209, 2.73, 17.99], [5.699, 8.83, 12.472]]}, "run_times": ["melt and quench of 2 cells with the learned potential PET-MAD, 64 runs (163 atoms): 2,123 to 6,211 s each on 4 vCPUs (AMD EPYC, Intel Xeon).", "r²SCAN relaxation, 128 runs (163 atoms): 343 to 2,501 s each on 16 vCPUs (AMD EPYC, Intel Xeon).", "HSE06 single point, 4 runs (163 atoms): 776 to 2,224 s each on 16 vCPUs (AMD EPYC, Intel Xeon)."]}